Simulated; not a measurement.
{"formula": "BaNpTaO6", "space_group": "P-31c", "property": "band gap", "method": {"name": "HSE06, without phonons or spin–orbit coupling", "program": "dft", "known_error": "We have no test on such magnets, and in our tests on four magnetic dioxides of actinides HSE06 missed the measured gap by 0.3 eV on average."}, "notes": ["The least direct gap is taken within one spin.", "Spin–orbit coupling, which is left out, splits a partly filled f shell, and may change this gap markedly.", "The remaining notes are on the crystal's structure and ground state.", "A partly filled 5f shell has several states in r²SCAN, and a calculation can end in one that is up to 0.1 eV per atom above the lowest, with another gap and another ranking of the magnetic orders.", "The ground state's moments on neptunium are the spins alone, without the orbital moments that spin–orbit coupling brings. The real moments on neptunium, and their order, may be quite different, or they may vanish.", "r²SCAN puts the filled 5f levels of neptunium too high and the empty ones too low, so the real gap may be much wider than r²SCAN's, as it was by 1.5 to 2 eV in our tests of three dioxides.", "r²SCAN can choose the wrong magnetic order, or give one to a crystal that really has none."], "caution": "Some of these results are doubtful; see the notes after them.", "values": {"band_gap_eV": 3.03, "gap_type": "indirect", "valence_top_at": "Γ", "conduction_bottom_at": "M", "least_direct_gap_eV": 3.12, "least_direct_gap_at": "M", "band_gap_with_spin_orbit_eV": null}, "structure": {"cell": {"a": 5.602, "c": 11.161}, "sites": [["Ba", "2b", 0, 0, 0], ["Np", "2c", "1/3", "2/3", 0.25], ["Ta", "2d", "2/3", "1/3", 0.25], ["O", "12i", 0.0187, 0.3935, 0.6504]], "relaxed_in": "r²SCAN", "starting_structure": "a calculated one from the Alexandria database"}, "ground_state": {"method": "r²SCAN", "program": "dft", "energy_above_hull_meV_per_atom": 96, "band_gap_eV": 0.87, "band_gap_with_spin_orbit_eV": 0.57, "magnetic_order": "ferromagnetic", "kind_of_order_is_decided_in_this_method": false}, "notes_on_the_results": {"notes": ["Both edges belong to the majority spin.", "HSE06's state is the lower of two that were found with the d or f orbitals filled differently, by 6 meV per atom.", "HSE06 with spin–orbit coupling isn't set up here for magnets. The change that the coupling makes in r²SCAN would leave a gap of 2.72 eV, but what it does to this partly filled shell there needn't hold in HSE06.", "The remaining notes are on the crystal's structure and ground state.", "The magnetic order is undecided, since the lowest states are too close to rank with confidence.", "A run with spin–orbit coupling can settle in several states, so it was started both afresh and from the saved density of a run without the coupling. The start from the density gives the values with the coupling, since it ended 111 meV per Np atom below the fresh start, which had a gap of 0.13 eV. These starts can't rule out a still lower state. Each run that read the density was on the DFT code, and its time includes a repeat of the run that saved it."]}, "run_times": {"this_property": ["HSE06 single point, 2 runs (18 atoms, 32 k-points, spin-polarised): 96 s to 10 min each on 16 vCPUs (Intel Xeon).", "PBEsol+U single point, 2 runs (18 atoms, 12 k-points, spin-polarised): 16 to 28 s each on 4 vCPUs (Intel Xeon).", "PBEsol+U search for the lowest filling of the orbitals (18 atoms, 12 k-points, spin-polarised, light settings): 3.7 min on 4 vCPUs (Intel Xeon).", "Together these used 3.5 vCPU-hours."]}}